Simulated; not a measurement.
{"fragment": "CH3O", "formula": "CH3O", "face": "CoSi₂(110)", "about": "Part of a network of reactions for the thermal atomic layer deposition of CoSi2 on itself. The slab was cut from the crystal at rev-vdW-DF2's lattice (a = 5.349 Å), and is 7.6 Å thick, with its lowest 60% of atoms held and Co and Si outermost. In rev-vdW-DF2 its surface energy is 16% above that of the lowest face that was tried, (111), at chemical potentials midway between those of the film's equilibria with its two neighbouring solids. In rev-vdW-DF2's tests of this slab with Cl, CO and an adatom, a finer k-mesh than the energies' moved an energy of adsorption by up to 0.03 eV (1.8%), a wider cell (where the site was the same) by 0.02 eV (1.3%), and more held layers by 0.03 eV (1.8%), where the percentages are of those energies' mean size.", "method": "Plane-wave PAW DFT. rev-vdW-DF2 made the structures and vibrations, from starts that learned potentials proposed, and r²SCAN+rVV10, optB88-vdW and RPBE are single points on those structures. optB88-vdW is close kin to rev-vdW-DF2, so their agreement shows little, and RPBE has no dispersion, so it binds large fragments too weakly. A star marks what is adsorbed. Each fragment is alone in its cell on a clean face, where a film that grows is crowded and rough. Energies are electronic, with no zero-point energy unless they say so. The slab is Co30Si60, with its lowest 54 atoms held, in a cell of 1.21 nm² by 25 Å, with a dipole correction. Its k-mesh is 2×2 shifted for structures and 3×3 shifted for energies, which are extrapolated from a Gaussian smearing of 0.2 eV. Each energy had a search for lower electronic states. rev-vdW-DF2's also tested for a magnet, and the other methods have spin only where it found one. Free molecules and solids were relaxed in rev-vdW-DF2 too, in cells and meshes of their own, and each method has one cutoff for them and the slab. Atoms count as bonded within 1.22 times the sum of their covalent radii plus 0.1 Å, and hollows of different stacking aren't told apart. Wavenumbers are with the slab held still, so by the reduced mass the stretch of a bond to one of its atoms is too low, by up to about half where that atom is much the lighter.", "search": "The learned potential PET-MAD relaxed 40 starts, which were made by docking it at random sites. It then tried 16 changes to the lowest. Another learned potential relaxed 96 more starts. DFT relaxed 4 of the proposed structures.", "known_errors": ["Against 9 binding energies of H, O and small molecules on Ru, Rh and Ir, derived from measurements, the mean absolute error was 0.33 eV (29% of the mean size) in rev-vdW-DF2, 0.49 (43%) in r²SCAN+rVV10, 0.33 (29%) in optB88-vdW and 0.29 (25%) in RPBE. In rev-vdW-DF2, all of them were too strong. RPBE's error is mostly that of NH₃ and two alkanes, which it binds too weakly or not at all. In rev-vdW-DF2, 7 differences between them of over 0.2 eV (0.61 on average) were 25% off, and 100% had the right sign. So rev-vdW-DF2 missed our pass mark (0.2 eV and 25%, with differences under 50% off and 85% right in sign). Trends between faces are barely tested. No measured case had a halogen, a precursor or a large ligand, or was on Mo or a compound.", "A random 75 early fragments were searched again, about three times as hard and from another seed. In rev-vdW-DF2 that found a state over 0.1 eV lower (3% of a mean formation energy) in 6 of them, by at most 0.8 eV. The larger ones among them had had about 50 to 65 starts on PET-MAD, where later ones have 112."], "first_starts_that_became_something_else_on_PET-MAD": {"HCHO* + H*": 1}, "formation_energy_eV": {"reaction": "CH4(g) + H2O(g) → CH3O* + 1.5 H2(g)", "rev-vdW-DF2": -0.17, "r²SCAN+rVV10": -0.16, "optB88-vdW": -0.27, "RPBE": 0.56, "range": "0.83 eV, 286% of their mean size (0.11 eV without RPBE)", "signs": "differ, but only by RPBE's"}, "in_rev-vdW-DF2": {"bonded": "O to 2 Si", "bonds_to_the_slab_Å": {"O5–Si(s)": [1.84, 1.84]}, "own_bonds_Å": {"C1–H2": 1.1, "C1–H3": 1.1, "C1–H4": 1.1, "C1–O5": 1.45}, "bader_charge_e": -0.88, "bader_charges_e": {"C1": 0.43, "H2": 0.04, "H3": 0.04, "H4": 0.04, "O5": -1.44}, "work_function_eV": {"clean": 5.09, "with_it": 4.55}, "largest_move_of_a_slab_atom_Å": 0.08, "wavenumbers_cm-1": "43 73 135 174 327 401 946 1124 1149 1406 1429 1440 2952 3041 3051", "poses_and_their_eV_above_it_on_the_structures_mesh": [["O to 2 Si", 0.0], ["O to 1 Co and 1 Si", 0.3], ["O to 1 Co and 1 Si", 0.42]], "structure_Å": "C1 0.00 0.00 2.54; H2 0.70 0.72 2.97; H3 -1.00 0.13 2.97; H4 0.36 -1.03 2.69; O5 -0.10 0.27 1.11; Si(s) -1.41 -0.21 -0.07; Si(s) 1.23 0.72 -0.07"}, "run_times": ["a search for a fragment's poses with the learned potential PET-MAD (95 atoms): 196 s on 16 vCPUs (Intel Xeon).", "relaxations with a learned potential, and not DFT (95 atoms): 11 s on one shared H100.", "rev-vdW-DF2 relaxation of a slab, 5 runs (90 to 95 atoms): 25 to 266 s each on 16 vCPUs (AMD EPYC, Intel Xeon).", "rev-vdW-DF2 single point on a slab, with a search for lower electronic states, 3 runs (90 to 95 atoms): 59 to 470 s each on 16 vCPUs (AMD EPYC, Intel Xeon).", "r²SCAN+rVV10 single point on a slab, with a search for lower electronic states, 2 runs (90 to 95 atoms): 132 to 455 s each on 16 vCPUs (AMD EPYC, Intel Xeon).", "optB88-vdW single point on a slab, with a search for lower electronic states, 2 runs (90 to 95 atoms): 75 to 154 s each on 16 vCPUs (AMD EPYC, Intel Xeon).", "RPBE single point on a slab, with a search for lower electronic states, 2 runs (90 to 95 atoms): 38 to 143 s each on 16 vCPUs (AMD EPYC, Intel Xeon).", "rev-vdW-DF2 force constants of an adsorbate by finite differences in the DFT code (95 atoms): 448 s on 16 vCPUs (AMD EPYC)."]}